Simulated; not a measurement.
{"film": "amorphous InGaZnO₄ of low density (4.75 g/cm³)", "defect": "one added H", "method": "Plane-wave PAW DFT in VASP 6.6.1, with the potentials In_d, Ga_d_GW, Zn, O and H, at 450 eV, in a periodic amorphous cell of about 72 metal atoms, made self-consistent at the one k-point (¼, ¼, ¼). Each run begins with a rough one in PBEsol, which in a charged cell gives a BRMIX warning, as it starts from neutral atoms. Every run is a single point at a structure that r²SCAN relaxed in our DFT code, in a cell that a learned potential had quenched. A defect's structure is a minimum from a search about one site. It needn't be the lowest there, nor its charge the stable one. The cell has one defect for about 100 O, and a uniform background cancels any charge. Its O are matched to the perfect film's by the least movement, which also names any vacant site, and a distance from the defect is from the nearest of that site and its H. r²SCAN and LAK are meta-GGAs, and HSE06 is a screened hybrid. A quadrupole coupling, as NMR sees it, is C_Q = eQV_zz/h, where V_zz is the largest principal value in size of the electric field gradient at the nucleus, with the atoms at rest and no spin. η is that tensor's asymmetry, from 0 to 1, and near 1 the sign of C_Q means little. Q is 2.85783 for ²H, −25.58 for ¹⁷O, 772 for ¹¹⁵In, 107 for ⁷¹Ga and 122 for ⁶⁷Zn, in mb (Pyykkö, Mol. Phys. 116, 1328, 2018), the last good to 8%. The cores are frozen, so their polarisation is left out. The atoms described are any H, any hydroxyl's O, the nearest metal to any H on metal and, where electrons are trapped, the nearby metal or pair of metals whose spheres gain most s electrons in r²SCAN. Beside an H, those must also match the metals that hold the electrons in our DFT code. If that leaves no O or no metal, the most changed one is added, which is that within 4 Å whose 1s level the defect moves most, up or down. In, Ga and Zn count as bonded to O within 2.65, 2.35 and 2.5 Å, and to H within 2.45, 2.2 and 2.25, and H to O within 1.3.", "film's_making": "The film is modelled by 8 cubic, periodic and stoichiometric cells of 168 atoms, with no surface and no hydrogen of their own. A learned potential cooled each from a melt, at 10 K/ps from 1,900 to 700 K, in a swollen box that it then released, which left it less dense, with wider voids. r²SCAN relaxed the cells to zero pressure, though a cube keeps a shear stress of about 1 GPa, and aged them: it put a vacancy (neutral, and +2) or a proton at each O, or a hydride beside each metal atom, relaxed, undid that and relaxed again, and kept any form that was over 0.04 eV lower with no O–O or metal–metal bond. A wider search can still find lower ones. A sputtered or ALD film isn't made so, and its structure may differ.", "known_errors": "Against PySCF's r²SCAN with all electrons in 11 small molecules, the gradients at In, Ga and Zn were on average 10 to 12% too small with the usual potentials, and 2 to 4% with semicore ones, which free the next s and p shells. With either they were about 4% too small at O, and 3% too large at H. In four cells of amorphous InGaZnO₄, semicore potentials raised In's by 10%, Ga's by 9% and Zn's by 4%. No value here is corrected for that. In five defects' cells with the usual potentials, a cutoff of 600 eV or four k-points moved an element's in r²SCAN by under 1% on average. No larger cell was tried, and no second code has repeated a film.", "lab_check": "Against seven measured couplings of Zn, Ga and O in crystalline oxides and hydroxides, r²SCAN's median miss was 20%, which misses our bar of 15%, LAK's 20% and HSE06's 18%. r²SCAN's were 20 to 26% too small at three Ga, 43% at the one Zn, and up to 17% too large at three O. With semicore potentials, which we tried afterwards, its median miss was 18%. We found none at In or H, or in a film.", "series": "Quadrupole couplings: added H atoms in amorphous InGaZnO₄ of low density (4.75 g/cm³)", "cell": {"name": "cell 5, site 150", "atoms_with_no_defect": "In24 Ga24 Zn24 O96", "side_Å": 13.77, "film's_density_g/cm³": 4.75}, "charge": "−1", "hydrogen_is": "H on metal", "atoms_within_4_Å_of_the_defect_or_described_below,_by_their_numbers_in_this_cell,_xyz_in_Å": "H 168: 0.00 0.00 0.00; In 14: -0.86 -1.67 -0.15; In 6: 1.27 0.36 -1.57; O 108: -0.44 -0.95 -2.26; O 133: 0.66 2.29 -0.79; O 132: -1.91 -0.83 1.44; O 118: 1.01 -2.33 0.69; O 95: 2.62 0.28 0.10; In 23: -0.76 0.41 2.65; In 17: 1.78 1.76 1.25; O 150: -0.21 2.21 1.77; Zn 51: 2.24 -1.10 1.44; O 146: 1.45 0.25 2.75; Ga 28: -0.70 3.11 0.27; O 125: 2.21 -1.31 -2.51; O 144: -2.40 -2.54 -1.43; Ga 36: 0.67 -2.07 -3.25; In 20: -2.49 -1.06 -2.88; O 78: -2.48 3.10 -0.16; O 79: 1.17 1.48 -3.50", "about_this_form": ["This form is a minimum in r²SCAN, but not in HSE06. Relaxing it in HSE06 in our DFT code led to another structure, with a move of 0.7 Å. All values here, HSE06's included, are at r²SCAN's structure.", "The perfect film here is a lower form of the cell, to which the search for this defect led.", "This form came from a search for H on metal, which usually isn't the lowest at this charge: in r²SCAN a hydroxyl beside a metal–metal bond is often lower."], "nuclei": [{"nucleus": "²H of atom 168", "is": "an H on metal", "neighbours_(and_how_many_O_each_metal_has)": "In at 1.88 Å (5 O), In at 2.05 Å (5 O); nearest O at 2.49 and 2.51 Å", "C_Q_MHz": {"r²SCAN": 0.036, "LAK": 0.038, "HSE06": 0.037}, "η": {"r²SCAN": 0.78, "LAK": 0.79, "HSE06": 0.78}}, {"nucleus": "¹⁷O of atom 108", "is": "the most changed O within 4 Å", "neighbours_(and_how_many_O_each_metal_has)": "Ga at 1.87 Å (4 O), In at 2.15 Å (5 O), In at 2.26 Å (5 O), In at 2.27 Å (5 O)", "from_the_defect_Å": 2.49, "in_the_perfect_film": "Ga at 1.94 Å (4 O), In at 2.16 Å (5 O), In at 2.23 Å (5 O), In at 2.28 Å (5 O)", "moved_from_there_Å": 0.27, "in_the_perfect_film_in_r²SCAN": {"C_Q_MHz": -2.3, "η": 0.85}, "C_Q_MHz": {"r²SCAN": 1.79, "LAK": 1.67, "HSE06": 1.91}, "η": {"r²SCAN": 0.74, "LAK": 0.8, "HSE06": 0.71}}, {"nucleus": "¹¹⁵In of atom 14", "is": "the nearest metal to an H on metal", "neighbours": "O at 2.08, 2.15, 2.18, 2.27 and 2.34 Å; H at 1.88 Å; nearest metal Ga at 2.97 Å", "from_the_defect_Å": 1.88, "in_the_perfect_film": "O at 2.04, 2.10, 2.12, 2.16 and 2.21 Å; nearest metal Ga at 2.89 Å", "moved_from_there_Å": 0.22, "in_the_perfect_film_in_r²SCAN": {"C_Q_MHz": 167, "η": 0.83}, "C_Q_MHz": {"r²SCAN": -113, "LAK": -115, "HSE06": -118}, "η": {"r²SCAN": 0.68, "LAK": 0.68, "HSE06": 0.69}}], "other_atoms_within_4_Å": {"columns": "the atom (and its neighbours), its distance from the defect in Å, C_Q in MHz in the perfect film in r²SCAN, the same here in r²SCAN, LAK and HSE06, and η here in r²SCAN", "rows": ["In 6 (5 O and 1 H, was 5 O) 2.06 341 214 209 224 0.64", "O 133 (In2GaZn) 2.51 -3.03 2.90 2.70 3.06 0.76", "O 132 (In2Zn) 2.53 5.51 5.16 4.65 5.43 0.40", "O 118 (InGaZn) 2.63 4.68 3.85 3.47 4.06 0.55", "O 95 (In2Zn) 2.64 4.40 4.77 4.54 4.81 0.20", "In 23 (5 O) 2.79 -162 -142 -142 -147 0.97", "In 17 (5 O) 2.80 307 286 282 301 0.93", "O 150 (In2Ga) 2.84 4.09 4.17 3.87 4.33 0.61", "Zn 51 (4 O) 2.88 26.2 29.1 29.6 29.5 0.35", "O 146 (In2Zn2) 3.12 -2.28 2.11 1.86 2.26 0.97", "Ga 28 (4 O) 3.20 21.0 20.0 20.0 20.8 0.26", "O 125 (InGaZn) 3.59 3.50 3.92 3.74 3.96 0.10", "O 144 (In3Zn) 3.77 1.36 1.50 1.43 1.63 0.18", "Ga 36 (4 O) 3.92 23.4 17.8 17.8 18.4 0.80", "In 20 (5 O) 3.95 224 215 212 225 0.62", "O 78 (Ga2Zn) 3.97 5.33 5.39 5.03 5.53 0.49", "O 79 (In2Zn2) 3.98 2.70 2.81 2.49 2.97 0.41"]}, "run_times": ["r²SCAN ground state, with core levels and field gradients, in VASP, 2 runs (168 to 169 atoms): 593 to 750 s each on 16 vCPUs (AMD EPYC).", "LAK ground state, with core levels and field gradients, in VASP (169 atoms): 1,190 s on 16 vCPUs (AMD EPYC).", "HSE06 ground state, with core levels and field gradients, in VASP (169 atoms): 3,075 s on 16 vCPUs (Intel Xeon)."]}